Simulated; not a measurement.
{"formula": "Mg2Ir2Zn", "space_group": "Immm", "property": "Bader charges", "method": {"name": "r²SCAN, with Bader's analysis of the density", "program": "our DFT code", "known_error": "In our tests on over 100 crystals, our DFT code's and VASP's mean charges of an element differed by 0.01 e in the median, and by about 0.3 e at most, in perchlorates, where our DFT code's match a calculation with all the electrons."}, "notes": ["A Bader charge is not an oxidation state: in a salt it's usually smaller, and in an alloy it also counts how the atoms share the space.", "Our own script averages the atoms' charges, and gives any maximum of the density on a bond between two like atoms of a non-metal or metalloid to those atoms.", "Electrons between the atoms, as in an electride, count as an atom's unless the density has a maximum there.", "The values leave out spin–orbit coupling."], "caution": "The crystal's structure or ground state is in some doubt; see the notes after the results.", "values": {"mean_charges_e": {"Mg": 1.61, "Ir": -1.72, "Zn": 0.22}, "mean_basin_volumes_Å3": {"Mg": 6.0, "Ir": 28.9, "Zn": 14.7}}, "structure": {"cell": {"a": 4.111, "b": 5.311, "c": 7.735}, "sites": [["Mg", "4i", 0, 0, 0.3035], ["Ir", "4g", 0, 0.2677, 0], ["Zn", "2b", 0, 0.5, 0.5]], "relaxed_in": "r²SCAN", "starting_structure": "a calculated one from the Alexandria database"}, "ground_state": {"method": "r²SCAN", "program": "our DFT code", "energy_above_hull_meV_per_atom": 75, "magnetic_order": "antiferromagnetic", "kind_of_order_is_decided_in_this_method": false}, "notes_on_the_results": {"notes": ["The remaining notes are on the crystal's structure and ground state.", "The magnetic order is undecided, since the lowest states are too close to rank with confidence. DFT often gives a metal weak moments that the real one lacks, so this one's may not be real.", "The moments vanish in a run with spin–orbit coupling, so the magnetic order that is given may exist only without it."]}, "run_times": {"this_property": ["Our DFT code, r²SCAN single point with Bader charges (10 atoms, 576 k-points, spin-polarised): 41 s on 16 vCPUs (Intel Xeon)."]}}